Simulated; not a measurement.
{"series": "Loss of I from SiIₙ as a radical, in the gas", "what_changes": "the number of ligands, n", "about": "These values are gathered from the members' own records, and the series may have further members that aren't given here. A pair of members is compared in the methods that have both. The methods disagree on it if two put it in opposite orders, each by more than any stated margin, and it's otherwise too close to tell if one is within that margin. Signs are counted likewise. A percentage is null where the mean size is within the margin. Agreement between methods doesn't show that they're right.", "quantities": [{"quantity": "the reaction's enthalpy at 298 K, in kJ/mol", "methods_and_checks": ["Single points, in Gaussian bases, on PBE0-D3(BJ) structures, with shared vibrational and spin–orbit terms. CCSD(T) is in a triple-zeta basis, with MP2's correction to quadruple zeta. A member may never have been made. The check that follows covers only the members that are marked as within it. On 36 measured main-group bond enthalpies (nearly all to H, halogens or alkyls, and none of them to Ga or In), ωB97M-V is off by a mean of 10 kJ/mol (3.1%), and passes the marks that were set beforehand."], "members": [{"member": "SiI4", "note": "It's within the check.", "ωB97M-V": 262.9, "PBE0-D3(BJ)": 262.6, "r²SCAN-D4": 251.2, "ωB97M(2)": 275.0, "CCSD(T)": 269.9}, {"member": "SiI3", "note": "It's within the check.", "ωB97M-V": 131.2, "PBE0-D3(BJ)": 168.2, "r²SCAN-D4": 171.5, "ωB97M(2)": 144.0, "CCSD(T)": 143.8}, {"member": "SiI2", "note": "It's within the check.", "ωB97M-V": 265.2, "PBE0-D3(BJ)": 272.4, "r²SCAN-D4": 270.0, "ωB97M(2)": 273.3, "CCSD(T)": 266.1}, {"member": "SiI", "note": "It's within the check.", "ωB97M-V": 291.0, "PBE0-D3(BJ)": 305.8, "r²SCAN-D4": 305.2, "ωB97M(2)": 294.2, "CCSD(T)": 290.4}], "agreement": {"margin": 4.0, "all methods": {"on_each_member's_sign": {"agree": 4, "disagree": 0}, "on_each_pair's_order": {"agree": 5, "disagree": 0, "too_close_to_tell": 1}}, "PBE0-D3(BJ) against ωB97M-V": {"on_each_member's_sign": {"agree": 4, "disagree": 0}, "on_each_pair's_order": {"agree": 5, "disagree": 0, "too_close_to_tell": 1}, "mean_difference": 14.7, "mean_absolute_difference_as_percent_of_the_mean_size": 6.2, "mean_absolute_difference_in_changes_between_members_as_percent_of_their_mean_size": 24.8}, "r²SCAN-D4 against ωB97M-V": {"on_each_member's_sign": {"agree": 4, "disagree": 0}, "on_each_pair's_order": {"agree": 5, "disagree": 0, "too_close_to_tell": 1}, "mean_difference": 11.9, "mean_absolute_difference_as_percent_of_the_mean_size": 7.5, "mean_absolute_difference_in_changes_between_members_as_percent_of_their_mean_size": 34.3}, "ωB97M(2) against ωB97M-V": {"on_each_member's_sign": {"agree": 4, "disagree": 0}, "on_each_pair's_order": {"agree": 5, "disagree": 0, "too_close_to_tell": 1}, "mean_difference": 9.05, "mean_absolute_difference_as_percent_of_the_mean_size": 3.8, "mean_absolute_difference_in_changes_between_members_as_percent_of_their_mean_size": 6.8}, "CCSD(T) against ωB97M-V": {"on_each_member's_sign": {"agree": 4, "disagree": 0}, "on_each_pair's_order": {"agree": 5, "disagree": 0, "too_close_to_tell": 1}, "mean_difference": 4.98, "mean_absolute_difference_as_percent_of_the_mean_size": 2.2, "mean_absolute_difference_in_changes_between_members_as_percent_of_their_mean_size": 9.5}}}, {"quantity": "the length of the bond that breaks, in Å", "methods_and_checks": ["Relaxed in PBE0-D3(BJ), in the DFT code. On 33 measured gas-phase bond lengths, PBE0-D3(BJ) is off by a mean of 0.009 Å (0.5%), and passes the marks that were set beforehand."], "members": [{"member": "SiI4", "PBE0-D3(BJ)": 2.431}, {"member": "SiI3", "PBE0-D3(BJ)": 2.445}, {"member": "SiI2", "PBE0-D3(BJ)": 2.475}, {"member": "SiI", "PBE0-D3(BJ)": 2.445}]}]}